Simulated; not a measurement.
{"formula": "La3NiPd2Sn3", "space_group": "P-62m", "property": "shifts of the vibrations at Γ with pressure", "method": {"name": "harmonic modes at Γ, from force constants by perturbation theory in r²SCAN, in cells with 2% less and more volume, with the shape and atoms relaxed", "program": "The DFT code, with our own scripts for the modes and their slopes", "known_error": "In our only test on a metal, Sb, the slope was nearly twice the measured one, while in 14 insulators without moments, half of 62 measured slopes, all under 10 cm⁻¹ per GPa, were met within 0.4."}, "notes": ["A Grüneisen parameter is −d ln ν/d ln V, and a slope is that times the frequency over the bulk modulus, both at zero pressure and 0 K.", "In our tests, two codes' Grüneisen parameters differed by up to 0.15 for lines above 170 cm⁻¹, and mostly by up to 0.4 for those from 90 to 150, and none under 90 was compared. For a line near 90 cm⁻¹ that pressure softens fast, they were −5.9 and −4.4.", "In our tests on 20 non-magnetic metals in r²SCAN, 1.5 times the k-points along each axis changed the highest line's Grüneisen parameter by 3% or less in 18, and by 10 and 14% in the other two.", "The k-points can move a metal's low modes far: in our tests a denser mesh raised one by half in one metal, and made a large imaginary one real in another.", "The values leave out spin–orbit coupling."], "caution": "Some of these results are doubtful; see the notes after them.", "structure": {"cell": {"a": 7.684, "c": 4.119}, "sites": [["La", "3f", 0.4117, 0, 0], ["Ni", "1a", 0, 0, 0], ["Pd", "2d", "1/3", "2/3", 0.5], ["Sn", "3g", 0.7619, 0, 0.5]], "relaxed_in": "r²SCAN", "starting_structure": "a calculated one from the Open Quantum Materials Database"}, "values": {"highest_mode_slope_cm-1_per_GPa": 4.4, "highest_mode_gruneisen_parameter": 2.12, "least_gruneisen_parameter_of_modes_from_50_cm-1": 1.4, "modes": [{"frequency_cm-1": 81, "symmetry": "E′", "allowed_in": "Raman and infrared", "gruneisen_parameter": 2.5, "slope_cm-1_per_GPa": 2.4, "kinetic_energy_and_motion": "Pd 50%, Sn 23%"}, {"frequency_cm-1": 86, "symmetry": "A1′", "allowed_in": "Raman", "gruneisen_parameter": 2.0, "slope_cm-1_per_GPa": 2.0, "kinetic_energy_and_motion": "La 84%, Sn 16%"}, {"frequency_cm-1": 90, "symmetry": "A2′", "allowed_in": "neither Raman nor infrared", "gruneisen_parameter": 1.4, "slope_cm-1_per_GPa": 1.4, "kinetic_energy_and_motion": "Sn 68%, La 32%"}, {"frequency_cm-1": 93, "symmetry": "A1″", "allowed_in": "neither Raman nor infrared", "gruneisen_parameter": 2.1, "slope_cm-1_per_GPa": 2.3, "kinetic_energy_and_motion": "Pd 100%"}, {"frequency_cm-1": 93, "symmetry": "E′", "allowed_in": "Raman and infrared", "gruneisen_parameter": 2.1, "slope_cm-1_per_GPa": 2.2, "kinetic_energy_and_motion": "Pd 91%"}, {"frequency_cm-1": 93, "symmetry": "A2″", "allowed_in": "infrared", "gruneisen_parameter": 1.7, "slope_cm-1_per_GPa": 1.9, "kinetic_energy_and_motion": "Pd 63%, Sn 27%"}, {"frequency_cm-1": 94, "symmetry": "E″", "allowed_in": "Raman", "gruneisen_parameter": 2.2, "slope_cm-1_per_GPa": 2.4, "kinetic_energy_and_motion": "La 96%"}, {"frequency_cm-1": 101, "symmetry": "E′", "allowed_in": "Raman and infrared", "gruneisen_parameter": 2.2, "slope_cm-1_per_GPa": 2.6, "kinetic_energy_and_motion": "La 61%, Pd 28%"}, {"frequency_cm-1": 112, "symmetry": "E″", "allowed_in": "Raman", "gruneisen_parameter": 1.7, "slope_cm-1_per_GPa": 2.2, "kinetic_energy_and_motion": "Sn 96%"}, {"frequency_cm-1": 113, "symmetry": "E′", "allowed_in": "Raman and infrared", "gruneisen_parameter": 2.2, "slope_cm-1_per_GPa": 2.9, "kinetic_energy_and_motion": "La 40%, Ni 34%, Sn 19%"}, {"frequency_cm-1": 126, "symmetry": "A2″", "allowed_in": "infrared", "gruneisen_parameter": 2.4, "slope_cm-1_per_GPa": 3.4, "kinetic_energy_and_motion": "La 59%, Pd 16%"}, {"frequency_cm-1": 136, "symmetry": "E′", "allowed_in": "Raman and infrared", "gruneisen_parameter": 2.1, "slope_cm-1_per_GPa": 3.3, "kinetic_energy_and_motion": "Sn 67%, La 21%"}, {"frequency_cm-1": 146, "symmetry": "E′", "allowed_in": "Raman and infrared", "gruneisen_parameter": 2.0, "slope_cm-1_per_GPa": 3.4, "kinetic_energy_and_motion": "Sn 42%, Ni 34%, La 23%"}, {"frequency_cm-1": 153, "symmetry": "A1′", "allowed_in": "Raman", "gruneisen_parameter": 2.0, "slope_cm-1_per_GPa": 3.6, "kinetic_energy_and_motion": "Sn 84%, La 16%"}, {"frequency_cm-1": 161, "symmetry": "A2′", "allowed_in": "neither Raman nor infrared", "gruneisen_parameter": 1.6, "slope_cm-1_per_GPa": 2.9, "kinetic_energy_and_motion": "La 68%, Sn 32%"}, {"frequency_cm-1": 181, "symmetry": "A2″", "allowed_in": "infrared", "gruneisen_parameter": 2.12, "slope_cm-1_per_GPa": 4.4, "kinetic_energy_and_motion": "Ni 74%, Sn 24%"}], "bulk_modulus_GPa": 87, "percent_change_of_axes_for_1_percent_of_volume": {"a": 0.37, "c": 0.26}}, "ground_state": {"method": "r²SCAN", "program": "dft", "energy_above_hull_meV_per_atom": 0, "magnetic_order": "none"}, "notes_on_the_results": {"notes": ["If it's really a metal, free electrons largely hide the infrared lines.", "A separate calculation of its harmonic spectrum, by frozen waves, found no imaginary mode at its own wavevectors."]}, "run_times": {"this_property": ["r²SCAN relaxation in a fixed cell, 5 runs (9 atoms, 588 k-points): from 18 s (2 steps) to 40 s (3 steps) on 16 vCPUs (Intel Xeon), summing to 2.2 min.", "r²SCAN DFPT Γ-point phonons with their ground state, 3 runs (9 atoms, 588 k-points): 22 to 32 min each on 16 vCPUs (Intel Xeon), summing to 84 min.", "Together these used 23 vCPU-hours."]}}